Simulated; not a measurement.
{"formula": "Sr4MgRh3O12", "space_group": "Im-3m", "property": "band gap", "method": {"name": "HSE06, without phonons or spin–orbit coupling", "program": "dft", "known_error": "In our tests HSE06 left no gap in two magnets that are measured to have one of about 1 eV or more."}, "notes": ["The calculation keeps the crystal's symmetry, so it could miss a gap that needs orbitals or charges to order, or atoms to pair.", "Spin–orbit coupling, which is left out, can open a gap in a partly filled 4d or 5d shell.", "The remaining notes are on the crystal's structure and ground state.", "Without a U, r²SCAN can turn an insulating oxide or halide with moments into a metal.", "r²SCAN can give a metal moments that are too large, or that the real one lacks, and can choose the wrong order."], "caution": "The crystal's structure or ground state is in some doubt; see the notes after the results.", "structure": {"cell": {"a": 7.874}, "sites": [["Sr", "8c", 0.25, 0.25, 0.25], ["Mg", "2a", 0, 0, 0], ["Rh", "6b", 0, 0.5, 0.5], ["O", "12d", 0.25, 0, 0.5], ["O", "12e", 0.257, 0, 0]], "relaxed_in": "r²SCAN", "starting_structure": "a calculated one from the Alexandria database"}, "values": {"band_gap_eV": 0.0}, "ground_state": {"method": "r²SCAN", "program": "dft", "energy_above_hull_meV_per_atom": 37, "band_gap_eV": 0.0, "magnetic_order": "ferromagnetic"}, "notes_on_the_results": {"notes": ["It isn't counted as a half-metal in HSE06: the minority spin has a gap of 1.19 eV, but the Fermi level lies at or beyond its upper edge.", "The remaining notes are on the crystal's structure and ground state.", "The ground state leaves out spin–orbit coupling, which is strong on Rh, and can change or remove the moments, and with them the order and any gap."]}, "run_times": {"this_property": ["HSE06 single point with band energies, 2 runs (20 atoms, 4×4×4 k-mesh, bands at 3 k-points, spin-polarised): 54 to 77 s each on 16 vCPUs (AMD EPYC).", "PBEsol+U single point, 6 runs (20 atoms, 3×3×3 k-mesh, spin-polarised): 7 to 28 s each on 4 vCPUs (Intel Xeon), summing to 1.7 min.", "PBEsol+U search for the lowest filling of the orbitals (20 atoms, 3×3×3 k-mesh, spin-polarised, light settings): 2.5 min on 4 vCPUs (Intel Xeon).", "Together these used 52 vCPU-minutes."]}}